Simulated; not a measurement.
{"property": "adsorption energy", "adsorbate": "Hhfac", "adsorbate_name": "hexafluoroacetylacetone (enol)", "adsorbate_formula": "C5H2F6O2", "surface": "bare Pt(111)", "series": ["Adsorption of Hhfac on the close-packed faces of bare metals, changing the metal"], "definition": "The energy of the slab with one adsorbate, less those of the relaxed clean slab and the free adsorbate, so that a negative one means binding. It has no zero-point, thermal or spin–orbit term.", "method": "Plane-wave PAW DFT, with a dipole correction and Gaussian smearing of 0.2 eV, extrapolated to none. r²SCAN+rVV10 relaxed the slabs at a cutoff of 570 eV with a Γ-centred 3×3 mesh. rev-vdW-DF2 and vdW-DF2 each relaxed the lowest structure and its references again, with no search of its own (so a looser form may be lower in it) and with the slab scaled to its own lattice, at 510 eV (570 for vdW-DF2). The free adsorbate is in a box, at Γ with 0.01 eV of smearing, relaxed from a conformer that the learned potential OrbMol chose. The DFT code's cutoffs are the middle of a smooth edge, and its single points have its search for lower electronic states. The slab's runs have no spin.", "slab": "The slab was cut from the bulk crystal, with 4 atomic layers. The lowest 2 are held at the bulk's places. Its cell has 64 Pt, and one adsorbate on one side, which is 0.94 per nm².", "search": "The learned potential PET-MAD with D3 and another learned potential proposed poses from 240 starts and 48 further moves. DFT took a few steps in 10 trials, and went on to relax 4. The search was for the whole molecule, and didn't look for its reactions, whose products may lie much lower. Starts were put in contact, so a barrier may lie between the gas and a structure here.", "known_errors": "Against 16 measured energies of NH₃ and small organic molecules on Cu, Ag, Au and Pt, r²SCAN+rVV10 failed our check. It missed them by 0.22 eV on average (31% of their mean), always binding too strongly, and changes between like cases by 0.22 eV (42%). The other methods' errors in the energies were 11% in rev-vdW-DF2, 34% in vdW-DF2 and 55% in RPBE (4 cases). None of those adsorbates had F. Against the RPA on its own structures, on Cu, Ru, Mo and TiN, r²SCAN+rVV10 bound molecules more strongly by 0.42 eV on average (44%, in 38 cases), and atoms and radicals by 0.45 eV (12%, in 17). rev-vdW-DF2 did so by 21% and 13%. In 70 random cases, two searches that were at least as thorough as this one differed by over 0.05 eV in five (by up to 1.2 eV, or about 50%), and in a sixth only one of them found a minimum with the molecule whole. So a lower structure is missed in a few per cent or more. In 25 cases, 1.3 to 2 times the area moved the energy by 0.02 eV on average (1%), and 0.19 at most. On ten metallic faces two more held layers moved CO's and O's energies by 0.06 eV on average (2%), and by 0.13 at most.", "notes": ["The energies here count from the unsheared slab, with the crystal's own stacking."], "adsorption_energy_eV": {"r²SCAN+rVV10": -1.67, "rev-vdW-DF2": -1.13, "vdW-DF2": -0.28}, "agreement": "The 3 functionals agree on the sign. They span 1.39 eV, or 83% of r²SCAN+rVV10's value.", "log10_of_the_desorption_rate_per_s": {"about": "Only an estimate, which takes the binding energy for the barrier. Its prefactor of 1e16 per second is assumed, and could be off by two or three powers of ten. Each 0.1 eV of error in the energy is about another, and r²SCAN+rVV10 mostly binds too strongly, so the true rate is probably higher, and may lie outside the range. A reaction may come first.", "150 °C": {"r²SCAN+rVV10": -4, "range_over_the_functionals": [-4, 13]}, "300 °C": {"r²SCAN+rVV10": 1, "range_over_the_functionals": [1, 14]}}, "in_r²SCAN+rVV10": {"geometry": {"about": "A bond here is a distance within 0.4 Å of the sum of two covalent radii, or 0.3 Å with H.", "binding": "3 of its C are each bonded to 1 Pt of the surface; 1 of its O is bonded to 1 Pt of the surface.", "bonds_to_the_surface": {"adsorbate C (which had bonds to 2 C and 1 O) to surface Pt": {"ang": [2.11, 2.24], "bond_index_ICOBI": [0.55, 0.36]}, "adsorbate C (which had bonds to 2 C and 1 H) to surface Pt": {"ang": [2.16], "bond_index_ICOBI": [0.4]}, "adsorbate O (which had bonds to 1 C) to surface Pt": {"ang": [2.09], "bond_index_ICOBI": [0.35]}}, "height_of_its_lowest_O_over_the_outermost_Pt_ang": 2.0, "its_most_changed_bonds_free_and_adsorbed_ang": {"C–O": [[1.233, 1.364], [1.307, 1.336]], "C–C": [[1.363, 1.428], [1.428, 1.489], [1.518, 1.526], [1.541, 1.535]], "O–H": [[1.011, 1.0]]}, "largest_move_in_the_slab_but_for_H_ang": {"Pt": 0.29}, "shortest_distance_to_its_periodic_images_ang": 4.39}, "parts_of_the_energy_eV": {"straining_the_slab": 0.39, "straining_the_adsorbate": 1.97, "between_its_periodic_images_without_the_slab": -0.01, "joining_the_two_in_those_shapes": -4.02}, "rVV10's_term_within_the_whole_eV": -0.88, "bader_charges_e": {"net_on_the_adsorbate's_atoms": -0.41, "at_its_closest_bonds_before_and_after": {"adsorbate C (which had bonds to 2 C and 1 H)": [0.01, -0.06], "adsorbate O (which had bonds to 1 C)": [-1.15, -1.04], "adsorbate C (which had bonds to 2 C and 1 O)": [1.0, 0.62], "surface Pt": [-0.05, 0.05]}}, "dipole_of_the_free_adsorbate_debye": 0.79, "work_function_clean_and_covered_eV": [5.82, 5.83], "d_band_centre_of_the_clean_site_from_the_fermi_level_eV": {"Pt": -2.36}, "other_relaxed_structures": [{"binding": "2 of its C are each bonded to 1 Pt of the surface; 1 of its O is bonded to 1 Pt of the surface.", "closest_bonds": ["adsorbate C (which had bonds to 2 C and 1 O) to surface Pt, 2.07 Å", "adsorbate C (which had bonds to 2 C and 1 H) to surface Pt, 2.12 Å"], "energy_from_the_same_zero_eV": -1.66}, {"binding": "2 of its C are each bonded to 1 Pt of the surface.", "closest_bonds": ["adsorbate C (which had bonds to 2 C and 1 O) to surface Pt, 2.10 Å", "adsorbate C (which had bonds to 2 C and 1 H) to surface Pt, 2.13 Å"], "energy_from_the_same_zero_eV": -1.6}, {"binding": "No atom of it is within bonding distance of the surface, and it has no ordinary hydrogen bond.", "energy_from_the_same_zero_eV": -0.91}], "structure": {"about": "In Å, from the slab's nearest atom, with z along the outward normal.", "cell_ang": [[11.102, 0.0, 0.0], [-5.551, 9.615, 0.0], [0.0, 0.0, 28.0]], "adsorbate": ["O -0.64 0.07 1.99", "C -1.94 -0.34 2.01", "C -2.11 -1.82 2.12", "C -1.00 -2.67 2.40", "O 0.22 -2.23 2.69", "C -1.26 -3.99 3.14", "F -1.24 -3.73 4.45", "F -0.32 -4.90 2.88", "F -2.46 -4.51 2.85", "C -2.72 0.43 3.08", "F -2.20 0.14 4.29", "F -2.63 1.75 2.92", "F -4.02 0.09 3.11", "H -3.10 -2.18 2.38", "H 0.20 -1.25 2.51"], "nearest_atoms_of_the_slab": ["Pt 0.00 0.00 0.00", "Pt -2.79 -0.06 0.10", "Pt -1.48 -2.63 0.21", "Pt -4.27 -2.51 -0.06", "Pt -0.02 -4.96 -0.05", "Pt -2.85 -4.97 -0.05", "Pt 1.36 -2.50 -0.05", "Pt -1.44 2.38 -0.07", "Pt -4.21 2.30 -0.04", "Pt -5.59 -0.09 -0.02", "Pt 1.37 2.34 -0.04", "Pt 2.76 -0.09 -0.02"]}}, "as_the_other_functionals_relaxed_it": {"rev-vdW-DF2": {"lattice_longer_by_percent": 0.7, "bond_from_its_C_to_Pt_ang": 2.13}, "vdW-DF2": {"lattice_longer_by_percent": 4.9, "binding": "2 of its C are each bonded to 1 Pt of the surface; 1 of its O is bonded to 1 Pt of the surface.", "bond_from_its_C_to_Pt_ang": 2.19}}, "orbital_levels_from_the_vacuum_eV": {"about": "An empty level within 1.2 eV of the vacuum is left out.", "r²SCAN+rVV10": {"free_adsorbate": {"highest_filled": -7.6, "lowest_empty": -3.84}}}, "runs_below": "They are those on the slab with its adsorbate, and any that ran out of memory. The references' had like inputs, and are left out with their warnings. The first steps were stopped after six on purpose, which the DFT code can call a failure.", "run_times": ["relaxations with a learned potential, and not DFT (79 atoms): 58 s on one shared H100.", "search for poses with the learned potential PET-MAD-S 1.6.0 and D3 (79 atoms): 1,104 s on 16 vCPUs (AMD EPYC).", "r²SCAN+rVV10 first steps from several poses in the DFT code, 3 runs (79 atoms): 722 to 2,105 s each on 8 vCPUs (AMD EPYC, Intel Xeon).", "r²SCAN+rVV10 relaxation, 3 runs (79 atoms): 503 to 1,670 s each on 8 vCPUs (Intel Xeon).", "r²SCAN+rVV10 single point, 4 runs (79 atoms): 383 to 746 s each on 8 vCPUs (AMD EPYC).", "rev-vdW-DF2 relaxation (79 atoms): 561 s on 8 vCPUs (AMD EPYC).", "rev-vdW-DF2 single point (79 atoms): 286 s on 8 vCPUs (Intel Xeon).", "vdW-DF2 relaxation (79 atoms): 686 s on 8 vCPUs (AMD EPYC).", "vdW-DF2 single point (79 atoms): 191 s on 16 vCPUs (Intel Xeon)."]}